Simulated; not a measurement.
{"formula": "MnPt3O6", "space_group": "Cmmm", "property": "relaxed structure and formation energy", "method": {"name": "r²SCAN", "program": "our DFT code", "known_error": "On oxides and halides in our tests, it missed measured formation enthalpies by 0.07 eV per atom and volumes by 1% on average. Its competing phases and elements may have used any of our builds. Put on one zero, their energies agreed within 0.13 meV per atom in nine of ten, but about one magnetic run in fifty ended in another state."}, "notes": ["A learned potential took the relaxation's first steps, and DFT finished it. No distortion of lower symmetry was looked for, except any that an order of spins or orbitals brings, so the crystal may be unstable against one.", "The values with spin–orbit coupling rest on a further run, with no atom moved and the spins started along c. All the others leave it out. In our tests on six compounds, our DFT code and VASP differed by 0.01 eV per atom on average in the coupling's effect on the formation energy.", "The hull is built from a list of measured and predicted phases of these elements, in the same method. Most of those were relaxed by a learned potential and then loosely by DFT, which in a few left the potential's cell as it was.", "In our tests the cohesive energies of 22 transition metals missed by 0.4 eV per atom on average, and a compound carries its elements' errors in proportion.", "A label such as Pt1 counts that element's sites, in the structure's order.", "The formation energy is relative to antiferromagnetic δ-Mn (lower in r²SCAN than its usual form), fcc Pt and O₂ molecules.", "Our list of phases has no other structure of this formula, so none was compared.", "Its gap is called direct or indirect in the zone of the magnetic cell, which is twice as large as the crystal's primitive cell and folds its bands.", "r²SCAN can choose the wrong magnetic order, or give one to a crystal that really has none."], "caution": "Some of these results are doubtful; see the notes after them.", "structure": {"cell": {"a": 7.147, "b": 10.03, "c": 3.181}, "sites": [["Mn", "2a", 0, 0, 0], ["Pt", "2b", 0.5, 0, 0], ["Pt", "4f", 0.25, 0.25, 0.5], ["O", "4j", 0, 0.152, 0.5], ["O", "8p", 0.2109, 0.3723, 0]], "relaxed_in": "r²SCAN", "before_relaxation": {"source": "a calculated one from the Materials Project", "space_group": "Cmmm", "cell": {"a": 7.143, "b": 10.04, "c": 3.197}, "sites": [["Mn", "2a", 0, 0, 0], ["Pt", "2b", 0.5, 0, 0], ["Pt", "4f", 0.25, 0.25, 0.5], ["O", "4j", 0, 0.1514, 0.5], ["O", "8p", 0.2114, 0.3723, 0]]}}, "values": {"formation_energy_eV_per_atom": -0.942, "energy_above_hull_meV_per_atom": 63, "cohesive_energy_eV_per_atom": 4.67, "band_gap_eV": 0.51, "gap_is_direct": true, "least_direct_gap_eV": 0.51, "density_g_per_cm3": 10.72, "volume_Å3_per_atom": 11.4, "magnetic_order": "antiferromagnetic", "kind_of_order_is_decided_in_this_method": true, "net_moment_μB_per_formula_unit": 0.0, "formation_energy_with_spin_orbit_eV_per_atom": -0.953, "band_gap_with_spin_orbit_eV": 0.46, "dimensions_of_bonding": 3, "is_polar": false, "nearest_neighbours_Å": {"Pt–O": 1.98, "Mn–O": 2.2}, "neighbours": {"Mn": "8 O (4 at 2.20 and 4 at 2.43 Å) [distorted MnO₈ cube]", "Pt1": "4 O at 1.98 Å [PtO₄ square, angles 81 to 99°]", "Pt2": "6 O (4 at 2.03 and 2 at 2.04 Å) [PtO₆ octahedron, angles 77 to 103°]", "O1": "2 Pt at 2.04 Å and 2 Mn at 2.20 Å", "O2": "3 Pt (1 at 1.98 and 2 at 2.03 Å) and 1 Mn at 2.43 Å"}, "shortest_distances_of_other_pairs_Å": {"Mn–Mn": 3.18, "Pt–Pt": 3.18, "Mn–Pt": 3.47}, "lowest_mixture_of_other_formulas": [{"formula": "Pt3O4", "space_group": "Pm-3n", "share_of_atoms": 0.7, "formation_energy_eV_per_atom": -0.575, "structure_is_from": "the Materials Project"}, {"formula": "MnO2", "space_group": "P4_2/mnm", "share_of_atoms": 0.3, "formation_energy_eV_per_atom": -2.008, "structure_is_from": "the Materials Project"}], "energy_above_that_mixture_meV_per_atom": 63}, "notes_on_the_results": {"notes": ["Through its 8 O, Mn shares edges with 2 Mn and 10 Pt. Through its 4 O, Pt1 shares edges with 2 Mn, and corners with 8 Pt (Pt–O–Pt 120°). Through its 6 O, Pt2 shares edges with 4 Mn and 2 Pt, and corners with 6 Pt (Pt–O–Pt 120 to 122°).", "The relaxed crystal is itself among the listed phases, one from the Materials Project, and the Materials Project or the COD lists a sample in its space group.", "Without a U, the gap in r²SCAN of a compound with moments on an open d shell can be several times too narrow."]}, "run_times": {"relaxation_and_ground_state": ["Our DFT code, r²SCAN single point, 14 runs (spin-polarised): from 10 s (10 atoms, 105 k-points) to 28 s (10 atoms, 384 k-points) on 4 vCPUs (Intel Xeon), summing to 4.4 min.", "Our DFT code, r²SCAN single point, 5 runs (spin-polarised): from 14 s (20 atoms, 96 k-points, light settings) to 34 s (40 atoms, 48 k-points, light settings) on 16 vCPUs (Intel Xeon), summing to 1.7 min.", "Our DFT code, r²SCAN relaxation, 2 runs (spin-polarised, 5 steps): 6 s (20 atoms, 75 k-points) and 10 s (10 atoms, 150 k-points) on 16 vCPUs.", "Our DFT code, r²SCAN single point with band energies, 3 runs (20 atoms, spin-polarised): from 7 s (72 k-points, bands at 11 k-points) to 36 s (180 k-points, bands at 103 k-points) on 16 vCPUs, summing to 71 s.", "Our DFT code, r²SCAN+SOC single point with band energies (20 atoms, 72 k-points, bands at 11 k-points): 23 s on 16 vCPUs (AMD EPYC).", "Together these used 74 vCPU-minutes."]}}